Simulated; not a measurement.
{"property": "binding energies and charge levels of a defect pair", "host": "α-Al₂O₃", "formula": "Al2O3", "space_group": "R-3c", "defect": "La on a site of Al next to Mg on a site of Al", "symbol": "La_Al–Mg_Al", "method": "The defects' values and the gaps are calculated by DFT, and not measured. The main ones are the hybrid HSE06's, with PBE0's and r²SCAN's beside them where those were obtained. The program is the DFT code, a plane-wave PAW code, at 420 eV, with one mean-value k-point in each supercell. In every functional the cell is held at r²SCAN's lattice, and the host's sites and the distances between them are r²SCAN's. At each charge r²SCAN relaxed many starts in the small cell (sites, bonds made or broken, spins and random moves), and the best of those in the main cell. HSE06 then relaxed the best few at the charges that might be stable, with further starts where a carrier might settle on one atom. PBE0, whose gap is wider, relaxed HSE06's lowest states again. Charged cells have Kumagai and Oba's correction (Phys. Rev. B 89, 195205), by our own code, with the static permittivity. Band edges are the perfect crystal's in the same functional, a hybrid's from a coarse mesh plus r²SCAN's change to a fine one, and they aren't shifted to the measured gap. As a check of the size, r²SCAN's lowest structures were relaxed again in the large cell. There is no spin–orbit coupling, dispersion term or vibrational energy. Each run's spin is collinear and fixed. Open shells with no net spin were tried only on dangling bonds in a covalent crystal, or where some moments had turned over by themselves. Holes on separate anions were mostly tried only with parallel spins, so their net spin is undecided.", "known_error": "Against 60 measured levels of pairs, most of them in Si and none a deep one in an oxide, this method's HSE06 missed by 0.09 eV on average and by at most 0.42, so close levels or spins may be in the wrong order, and 14 of the 60 came out metastable or at or beyond a band's edge. Against 18 measured binding energies HSE06 missed by 0.21 eV on average and by at most 0.74, nearly always binding too strongly. Other functionals' values weren't checked against measurements. Levels in wide-gap oxides and nitrides are probably less sure, since they move with the share of exact exchange. The large cell moved about 95% of r²SCAN's levels and bindings by 0.09 eV or less, though it tends to move a layered host's further. Searching 61 defects again, with three times the random moves, found a lower state in HSE06 for 5 of them, by 0.2 to 0.5 eV, and at 7 of 183 stable charges.", "definitions": "The two parts are nearest neighbours of their kinds of site, and an interstitial lies beside its partner or on an atom beside it. A binding energy is the separate parts' energy less the pair's, so it's positive where they attract. At a fixed charge the parts share it in the cheapest way that their counted states allow, which may leave a hole (h⁺) or an electron (e⁻) to the crystal. At a given Fermi level each has its own stable charge, and electrons come and go at that level. A neutral defect is the lowest of its neutral state and its charged ones with their carriers given to the crystal, at the band's edge or self-trapped. Each charge has the lowest sites, shape and spin that were found for it, so a level may join states on unlike sites. Levels are thermodynamic. Stable charges, structures and unlabelled values are HSE06's. A level at or just beyond an edge is of a localised state, and may lie inside the real gap, above all where HSE06's is too narrow. Another functional's values are for the same charges, from its own valence band, and may lie outside its own gap. They're left out where no such state was obtained in it, or its lowest isn't counted. A state isn't counted if a carrier has over 30% of its weight spread on the far half of the atoms, so shallow, hydrogen-like levels are missing, and such a donor or acceptor shows as charged across the gap. Nor is one in which the host breaks down at an extreme charge, by joining its anions with more holes than the parts bring or by further atoms leaving their sites, though most that have a milder charge's shape do count, as do most pairs with v_O at +2. Such states weren't searched in full. A state's energy is its cell's less the perfect cell's, with its electrons exchanged at the valence band's top and no reservoir for its atoms. Its nearest atoms are in Å from its middle. An atom's moment is the spin in its share of the cell, which can be a neighbour's dangling bond's. A small v is a vacancy.", "notes_with_values_in_HSE06_unless_they_name_another_method": ["Some of these results are doubtful; see the notes after them."], "band_gap_eV": {"HSE06": 8.11, "PBE0": 8.86, "r2SCAN": 7.14}, "binding_energies": {"at_fixed_charge": [{"reaction": "La_Al(+2) + Mg_Al(0) → La_Al–Mg_Al(+2)", "binding_eV": {"HSE06": 0.63, "PBE0": 0.63, "r2SCAN": 0.42, "r2SCAN_in_the_large_cell": 0.52}}, {"reaction": "La_Al(+1) + Mg_Al(0) → La_Al–Mg_Al(+1)", "doubt": "Undecided, since in HSE06 it would move by +0.4 eV with the rearranged states that aren't counted.", "binding_eV": {"HSE06": 0.76, "PBE0": 0.76, "r2SCAN": 0.63, "r2SCAN_in_the_large_cell": 0.68}}, {"reaction": "La_Al(+1) + Mg_Al(-1) → La_Al–Mg_Al(0)", "binding_eV": {"HSE06": 0.78, "PBE0": 0.78, "r2SCAN": 0.71, "r2SCAN_in_the_large_cell": 0.73}}, {"reaction": "La_Al(0) + Mg_Al(-1) → La_Al–Mg_Al(-1)", "binding_eV": {"HSE06": 0.07, "PBE0": 0.07, "r2SCAN": 0.08, "r2SCAN_in_the_large_cell": 0.08}}], "by_fermi_level_in_HSE06": [{"fermi_level": "the valence band's top", "reaction": "La_Al(+2) + Mg_Al(+1) + e⁻ → La_Al–Mg_Al(+2)", "binding_eV": {"HSE06": 0.35}}, {"fermi_level": "mid-gap", "reaction": "La_Al(0) + Mg_Al(-1) → La_Al–Mg_Al(-1)", "binding_eV": {"HSE06": 0.07}}, {"fermi_level": "the conduction band's bottom", "reaction": "La_Al(0) + Mg_Al(-1) → La_Al–Mg_Al(-1)", "binding_eV": {"HSE06": 0.07}}], "between_neutral_defects_in_HSE06": {"binding_eV": {"HSE06": 0.87}, "with_their_carriers_in_the_crystal": []}, "further_apart_in_r2SCAN": {"charge": -1, "about": "Some pairings beyond nearest neighbours, on the nearest pair's kinds of site, each relaxed once at its spin, with no search. A negative energy means that it's bound more strongly.", "pairings": [{"sites_apart_Å": 3.85, "energy_above_the_nearest_pair_eV": {"r2SCAN": -0.13}}]}}, "stable_charges_in_HSE06": [2, 1, 0, -1], "charge_transition_levels": [{"transition": "(+2/+1)", "above_valence_band_eV": {"HSE06": 0.24, "PBE0": 0.61, "r2SCAN": -0.36, "r2SCAN_in_the_large_cell": -0.31}, "below_conduction_band_in_HSE06_eV": 7.87}, {"transition": "(+1/0)", "above_valence_band_eV": {"HSE06": 0.66, "PBE0": 1.04, "r2SCAN": 0.13, "r2SCAN_in_the_large_cell": 0.15}, "below_conduction_band_in_HSE06_eV": 7.45}, {"transition": "(0/-1)", "above_valence_band_eV": {"HSE06": 1.49, "PBE0": 1.87, "r2SCAN": 0.92, "r2SCAN_in_the_large_cell": 0.93}, "below_conduction_band_in_HSE06_eV": 6.62}], "parts_alone": {"La_Al": {"stable_charges_in_HSE06": [2, 1, 0], "charge_transition_levels": [{"transition": "(+2/+1)", "above_valence_band_eV": {"HSE06": 0.36, "PBE0": 0.74, "r2SCAN": -0.15, "r2SCAN_in_the_large_cell": -0.14}, "below_conduction_band_in_HSE06_eV": 7.74}, {"transition": "(+1/0)", "above_valence_band_eV": {"HSE06": 0.78, "PBE0": 1.16, "r2SCAN": 0.3, "r2SCAN_in_the_large_cell": 0.28}, "below_conduction_band_in_HSE06_eV": 7.33}]}, "Mg_Al": {"stable_charges_in_HSE06": [1, 0, -1], "charge_transition_levels": [{"transition": "(+1/0)", "above_valence_band_eV": {"HSE06": 0.28, "PBE0": 0.66}, "below_conduction_band_in_HSE06_eV": 7.82}, {"transition": "(0/-1)", "above_valence_band_eV": {"HSE06": 0.69, "PBE0": 1.06, "r2SCAN": 0.21, "r2SCAN_in_the_large_cell": 0.2}, "below_conduction_band_in_HSE06_eV": 7.42}]}}, "states": [{"method": "HSE06", "charge": 2, "stable_for_fermi_levels_eV": [0.0, 0.24], "net_spin_μB": 1, "structure": "One Mg lies on a 6-fold site of Al, with 6 O at 1.89 to 2.28 Å. One La lies 0.54 Å from a 6-fold site of Al, with 10 O at 2.18 to 3.04 Å. Those two atoms are 3.29 Å apart. Its largest moments, in μB, are -0.56 on O, 0.54 on O, 0.54 on O, 0.35 on O, 0.34 on O and -0.33 on O. With opposed moments it may be a broken-symmetry stand-in, in which case the true spin state and the gaps to other spins may differ.", "energy_eV": {"HSE06": -7096.924}, "of_which_Kumagai_Oba_correction_eV": 1.038, "nearest_atoms": ["Mg -1.19 0.67 -0.91", "La 1.19 -0.67 0.91", "O -2.95 0.81 -1.60", "O -0.30 -0.96 -1.47", "O -0.17 2.18 -1.64", "O 0.01 1.14 0.62", "O -1.84 -0.64 0.67", "O 0.32 -2.69 0.56", "O 3.40 -0.50 0.56", "O -1.95 2.03 0.75", "O -0.29 -0.65 2.83", "O 2.01 0.61 2.82", "O 1.96 -2.02 2.81", "O 5.14 0.69 0.72", "O 0.47 -4.79 0.73"], "next_state_found": {"method": "HSE06", "higher_by_eV": {"HSE06": 0.01}, "net_spin_μB": 3, "structure": "One Mg lies on a 6-fold site of Al, with 6 O at 1.89 to 2.28 Å. One La lies 0.54 Å from a 6-fold site of Al, with 10 O at 2.19 to 3.04 Å. Those two atoms are 3.29 Å apart. Its largest moments, in μB, are 0.57 on O, 0.56 on O, 0.55 on O, 0.34 on O, 0.34 on O and 0.33 on O."}}, {"method": "HSE06", "charge": 1, "stable_for_fermi_levels_eV": [0.24, 0.66], "net_spin_μB": 2, "structure": "One Mg lies on a 6-fold site of Al, with 6 O at 1.89 to 2.27 Å. One La lies 0.55 Å from a 6-fold site of Al, with 10 O at 2.14 to 2.98 Å. Those two atoms are 3.25 Å apart. Its largest moments, in μB, are 0.55 on O, 0.52 on O, 0.38 on O and 0.35 on O.", "energy_eV": {"HSE06": -7096.688}, "of_which_Kumagai_Oba_correction_eV": 0.38, "nearest_atoms": ["Mg -1.17 0.67 -0.91", "La 1.17 -0.67 0.91", "O -2.17 2.12 -1.59", "O 0.69 0.72 -1.46", "O -1.96 -0.98 -1.64", "O -1.00 -0.60 0.63", "O 2.15 -2.55 0.60", "O -0.34 1.88 0.68", "O 2.52 1.07 0.56", "O -2.72 0.65 0.76", "O 0.42 0.56 2.86", "O 0.49 -2.07 2.82", "O 2.74 -0.70 2.83", "O 4.41 1.98 0.74"], "next_state_found": {"method": "HSE06", "higher_by_eV": {"HSE06": 0.04}, "net_spin_μB": 0, "structure": "One Mg lies on a 6-fold site of Al, with 6 O at 1.88 to 2.27 Å. One La lies 0.56 Å from a 6-fold site of Al, with 10 O at 2.14 to 2.97 Å. Those two atoms are 3.25 Å apart. Its largest moments, in μB, are 0.53 on O, -0.51 on O, -0.38 on O and 0.35 on O. With opposed moments it may be a broken-symmetry stand-in, in which case the true spin state and the gaps to other spins may differ."}}, {"method": "HSE06", "charge": 0, "stable_for_fermi_levels_eV": [0.66, 1.49], "net_spin_μB": 1, "structure": "One Mg lies on a 6-fold site of Al, with 6 O at 1.88 to 2.27 Å. One La lies 0.57 Å from a 6-fold site of Al, with 10 O at 2.14 to 3.01 Å. Those two atoms are 3.24 Å apart. Its largest moments, in μB, are 0.48 on O and 0.41 on O.", "energy_eV": {"HSE06": -7096.028}, "of_which_Kumagai_Oba_correction_eV": 0, "nearest_atoms": ["Mg -1.15 0.70 -0.90", "La 1.15 -0.70 0.90", "O -2.14 2.15 -1.58", "O 0.69 0.75 -1.49", "O -1.92 -0.96 -1.64", "O -1.01 -0.58 0.63", "O 2.40 1.02 0.61", "O 2.20 -2.55 0.61", "O -0.34 1.91 0.69", "O -2.70 0.68 0.76", "O 0.44 0.58 2.87", "O 0.52 -2.06 2.84", "O 2.77 -0.68 2.83"], "next_state_found": {"method": "HSE06", "higher_by_eV": {"HSE06": 0.13}, "net_spin_μB": 1, "structure": "One La lies 0.57 Å from a 6-fold site of Al, with 9 O at 2.14 to 2.94 Å. One Mg lies on a 6-fold site of Al, with 6 O at 1.91 to 2.13 Å. Those two atoms are 3.02 Å apart. Its largest moments, in μB, are 0.49 on O and 0.41 on O."}}, {"method": "HSE06", "charge": -1, "stable_for_fermi_levels_eV": [1.49, 8.11], "net_spin_μB": 0, "structure": "One Mg lies on a 6-fold site of Al, with 6 O at 1.92 to 2.14 Å. One La lies 0.57 Å from a 6-fold site of Al, with 9 O at 2.11 to 2.88 Å. Those two atoms are 3.25 Å apart.", "energy_eV": {"HSE06": -7094.539}, "of_which_Kumagai_Oba_correction_eV": -0.054, "nearest_atoms": ["Mg -1.22 0.68 -0.83", "La 1.22 -0.68 0.83", "O -2.13 2.16 -1.64", "O -1.93 -0.94 -1.69", "O -0.88 -0.66 0.62", "O 0.66 0.78 -1.54", "O -0.34 1.94 0.62", "O -2.74 0.78 0.67", "O 2.41 1.08 0.54", "O 2.21 -2.57 0.54", "O 0.43 0.60 2.80", "O 0.53 -2.06 2.80", "O 2.78 -0.65 2.79"], "next_state_found": {"method": "HSE06", "higher_by_eV": {"HSE06": 0.08}, "net_spin_μB": 0, "structure": "One La lies 0.57 Å from a 6-fold site of Al, with 9 O at 2.12 to 2.86 Å. One Mg lies on a 6-fold site of Al, with 6 O at 1.91 to 2.12 Å. Those two atoms are 3.06 Å apart."}}, {"method": "HSE06", "charge": -2, "stable_for_fermi_levels_eV": null, "net_spin_μB": 1, "structure": "One Mg lies on a 6-fold site of Al, with 6 O at 1.91 to 2.11 Å. One La lies 0.52 Å from a 6-fold site of Al, with 8 O at 2.14 to 3.08 Å. Those two atoms are 3.07 Å apart. Its largest moments, in μB, are 0.27 on La and 0.23 on Al.", "energy_eV": {"HSE06": -7085.348}, "of_which_Kumagai_Oba_correction_eV": 0.206}], "search": {"charges_tried": [-3, -2, -1, 0, 1, 2], "r2SCAN_relaxations_in_the_small_cell": 340, "r2SCAN_relaxations_in_the_main_cell": 42, "HSE06_relaxations": 31}, "host_crystal": {"lattice": "relaxed in r²SCAN", "primitive_cell_Å": ["-4.7587 0.0000 0.0000", "2.3794 -4.1212 0.0000", "-2.3794 1.3737 4.3315"], "atoms_Å": ["Al -4.7587 0.0000 1.9243", "Al 0.0000 -2.7474 2.4072", "Al -2.3794 -1.3737 0.2415", "Al -2.3794 -1.3737 4.0901", "O -3.3008 0.0000 3.2487", "O -1.4579 -2.7474 1.0829", "O -3.1083 -2.8586 3.2487", "O -1.6504 0.1112 1.0829", "O -0.7289 -1.2626 3.2487", "O -4.0298 -1.4849 1.0829"], "static_permittivity_in_r2SCAN_xx_yy_zz": [9.3, 9.3, 11.3], "supercells": {"small": {"atoms": 80, "nearest_image_Å": 9.5}, "main": {"atoms": 190, "nearest_image_Å": 12.7, "matrix": [[-2, -3, -1], [0, 2, -1], [3, 0, -1]], "k_point": [0.23, -0.23, -0.25]}, "large": {"atoms": 380, "nearest_image_Å": 16.1}}}, "notes_on_the_results": {"notes_with_values_in_HSE06_unless_they_name_another_method": ["La_Al–Mg_Al(+2) has another spin within 0.1 eV, so its spin is undecided.", "La_Al–Mg_Al(+1) has another spin within 0.1 eV, so its spin is undecided.", "La_Al–Mg_Al(+1) has a state in which atoms of the host have joined or left their sites to take the further holes, which isn't counted. It would lie under the less positive charges for a Fermi level below 1.06 eV. The state that is given lies 0.40 eV above it."]}, "run_times": ["search of many r²SCAN relaxations, four at a time, in the small cell, 8 runs (80 atoms): 572 to 1,580 s each on 16 vCPUs (AMD EPYC).", "r²SCAN relaxation, in the main cell, 44 runs: 32 to 199 s each on 8 vCPUs (AMD EPYC).", "HSE06 band edges, in the primitive cell (10 atoms): 9 s on 32 vCPUs (AMD EPYC).", "r²SCAN band edges, in the primitive cell, 2 runs (10 atoms): 8 to 29 s each on 32 vCPUs (AMD EPYC).", "HSE06 relaxation, in the main cell, 32 runs: 5 to 26 s each on one H100.", "r²SCAN relaxation, in the large cell: 32 s on 32 vCPUs (AMD EPYC).", "r²SCAN relaxation, in the large cell, 4 runs: 6 to 10 s each on one H100.", "PBE0 relaxation, in the main cell, 5 runs: 5 to 10 s each on one H100.", "PBE0 band edges, in the primitive cell (10 atoms): 10 s on 32 vCPUs (AMD EPYC)."]}